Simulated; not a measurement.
{"formula": "LuSeAt", "space_group": "Pmmn", "property": "relaxed structure and formation energy", "method": {"name": "r²SCAN+rVV10", "program": "our DFT code", "known_error": "On layered crystals in our tests, it missed measured formation enthalpies by 0.08 eV per atom and volumes by 1.9% on average."}, "notes": ["A learned potential took the relaxation's first steps, and DFT finished it. No distortion of lower symmetry was looked for, except any that an order of spins or orbitals brings, so the crystal may be unstable against one.", "The values with spin–orbit coupling rest on a further run, with no atom moved. All the others leave it out. In our tests on six compounds, our DFT code and VASP differed by 0.01 eV per atom on average in the coupling's effect on the formation energy.", "The hull is built from a list of measured and predicted phases of these elements, in the same method. Most of those were relaxed by a learned potential and then loosely by DFT, which in a few left the potential's cell as it was.", "Our list of phases has no other structure of this formula, so none was compared.", "Nearly all the compounds of At from which the hull is built are copies of like elements' compounds, so a missing competing phase is likelier than usual.", "Spin–orbit coupling, left out unless a result names it, is strong in At. In our r²SCAN tests it raised four astatides' formation energies by 0.2 eV per At atom, lowered KAtF₄'s by as much, and narrowed the astatides' gaps by up to 0.9 eV.", "Astatine has no stable isotope, so this crystal is radioactive.", "The gap in r²SCAN+rVV10 is typically 20 to 30% too narrow, by our tests.", "With spin–orbit coupling a gap in r²SCAN+rVV10 is usually too narrow, so it needn't be nearer the real one than the gap without."], "values": {"formation_energy_eV_per_atom": -1.723, "energy_above_hull_meV_per_atom": 0, "band_gap_eV": 2.24, "gap_is_direct": true, "least_direct_gap_eV": 2.24, "density_g_per_cm3": 7.36, "volume_Å3_per_atom": 34.9, "magnetic_order": "none", "formation_energy_with_spin_orbit_eV_per_atom": -1.654, "band_gap_with_spin_orbit_eV": 1.66, "least_direct_gap_with_spin_orbit_eV": 1.66, "dimensions_of_bonding": 2, "is_polar": false, "nearest_neighbours_Å": {"Lu–Se": 2.77, "Lu–At": 3.06}, "neighbours": {"Lu": "4 Se (2 at 2.77 and 2 at 2.80 Å) and 2 At at 3.06 Å [LuSe₄At₂ octahedron, angles 85 to 96°]", "Se": "4 Lu (2 at 2.77 and 2 at 2.80 Å)", "At": "2 Lu at 3.06 Å (85° apart)"}, "lowest_mixture_of_other_formulas": [{"formula": "Lu2Se3", "space_group": "Fddd", "share_of_atoms": 0.556, "formation_energy_eV_per_atom": -2.095, "structure_is_from": "the Materials Project"}, {"formula": "LuAt3", "space_group": "R-3", "share_of_atoms": 0.444, "formation_energy_eV_per_atom": -1.244, "structure_is_by_analogy": true}], "energy_above_that_mixture_meV_per_atom": -6}, "structure": {"origin_choice": 2, "cell": {"a": 4.156, "b": 5.517, "c": 9.134}, "sites": [["Lu", "2a", 0.25, 0.25, 0.1174], ["Se", "2b", 0.25, 0.75, 0.088], ["At", "2b", 0.25, 0.75, 0.6362]], "relaxed_in": "r²SCAN+rVV10", "before_relaxation": {"source": "a guess, made by putting other elements into another crystal's structure, with its cell estimated from like compounds, by learned potentials and a fit to DFT's volumes", "space_group": "Pmmn", "origin_choice": 2, "cell": {"a": 4.17, "b": 5.576, "c": 9.675}, "sites": [["Lu", "2a", 0.25, 0.25, 0.1117], ["Se", "2b", 0.25, 0.75, 0.0814], ["At", "2b", 0.25, 0.75, 0.6483]]}}, "notes_on_the_results": {"notes": ["Through its 4 Se, Lu shares edges with 4 Lu, and corners with 4 Lu (Lu–Se–Lu 96 to 169°). That count leaves out At.", "The strongest bonds, judged by their lengths, form layers, and the shortest contact between those is At–At at 4.26 Å.", "The formation energy is relative to hcp Lu (ferromagnetic in r²SCAN+rVV10, unlike the real metal; the moments lower that metal by about 25 meV per Lu atom), trigonal Se and solid At₂ (a calculated form, as the solid has never been made).", "The relaxed crystal is itself among the listed phases, one built by analogy with a form of ErSeI.", "No moments survive from a start with parallel spins.", "The band gap is direct, at Γ."]}, "run_times": {"relaxation_and_ground_state": ["The learned potential PET-MAD, first guess at the structure, which DFT may not use (6 atoms): 16 s on 4 vCPUs (Intel Xeon).", "Our DFT code, r²SCAN+rVV10 single point, 2 runs (6 atoms): 22 s (36 k-points) and 40 s (40 k-points, spin-polarised) on 4 vCPUs (Intel Xeon).", "Our DFT code, r²SCAN+rVV10 relaxation (6 atoms, 40 k-points, 28 steps): 5.5 min on 4 vCPUs (Intel Xeon).", "Our DFT code, r²SCAN+rVV10 relaxation (6 atoms, 180 k-points, 7 steps): 91 s on 16 vCPUs (Intel Xeon).", "Our DFT code, r²SCAN+rVV10 single point with band energies, 2 runs (6 atoms, 48 k-points): 25 s (bands at 4 k-points) and 40 s (bands at 80 k-points) on 4 vCPUs (Intel Xeon).", "Our DFT code, r²SCAN+rVV10+SOC single point with band energies, 2 runs (6 atoms, 36 k-points): 53 s (bands at 12 k-points) and 2.0 min (with a search for the band edges over many further k-points) on 16 vCPUs.", "Together these used 1.7 vCPU-hours."]}}